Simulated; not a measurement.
{"formula": "Zn2TeSe", "space_group": "R3m", "property": "shifts of the vibrations at Γ with pressure", "method": {"name": "harmonic modes at Γ, from force constants by displacements in r²SCAN+rVV10, in cells with 2% less and more volume, with the shape and atoms relaxed", "program": "The DFT code, with our own scripts for the modes and their slopes", "known_error": "In our tests on 14 insulators without moments, half of 62 measured slopes, all under 10 cm⁻¹ per GPa, were met within 0.4, and nine in ten within 1.1."}, "notes": ["A Grüneisen parameter is −d ln ν/d ln V, and a slope is that times the frequency over the bulk modulus, both at zero pressure and 0 K.", "Under 50 cm⁻¹ neither a Grüneisen parameter nor a slope counts as a value, since a small error in the forces can change them much.", "In our tests, two codes' Grüneisen parameters differed by up to 0.15 for lines above 170 cm⁻¹, and mostly by up to 0.4 for those from 90 to 150, and none under 90 was compared. For a line near 90 cm⁻¹ that pressure softens fast, they were −5.9 and −4.4.", "Polar modes are taken at their transverse frequencies.", "The values leave out spin–orbit coupling.", "The remaining notes are on the crystal's structure and ground state.", "Without spin–orbit coupling, a narrow gap in r²SCAN+rVV10 of a compound of Sb, Te, Hg or Tl can be too wide as well as too narrow.", "With spin–orbit coupling a gap in r²SCAN+rVV10 is usually too narrow, so it needn't be nearer the real one than the gap without."], "caution": "The crystal's structure or ground state is in some doubt; see the notes after the results.", "structure": {"cell": {"a": 4.151, "c": 20.311}, "sites": [["Zn", "3a", 0, 0, 0], ["Zn", "3a", 0, 0, 0.4894], ["Te", "3a", 0, 0, 0.6189], ["Se", "3a", 0, 0, 0.1201]], "relaxed_in": "r²SCAN+rVV10", "starting_structure": "a calculated one from the Materials Project"}, "values": {"highest_mode_slope_cm-1_per_GPa": 6.0, "highest_mode_gruneisen_parameter": 1.64, "least_gruneisen_parameter_of_modes_from_50_cm-1": 0.6, "modes": [{"frequency_cm-1": 47, "symmetry": "E", "allowed_in": "Raman and infrared", "gruneisen_parameter": null, "slope_cm-1_per_GPa": null, "kinetic_energy_and_motion": "Zn 46%, Se 27%, Te 26%"}, {"frequency_cm-1": 157, "symmetry": "A1", "allowed_in": "Raman and infrared", "gruneisen_parameter": 0.6, "slope_cm-1_per_GPa": 1.7, "kinetic_energy_and_motion": "Zn 39%, Se 32%, Te 29%"}, {"frequency_cm-1": 180, "symmetry": "A1", "allowed_in": "Raman and infrared", "gruneisen_parameter": 1.61, "slope_cm-1_per_GPa": 5.0, "kinetic_energy_and_motion": "Zn 67%, Te 33%; stretches Zn–Te"}, {"frequency_cm-1": 184, "symmetry": "E", "allowed_in": "Raman and infrared", "gruneisen_parameter": 2.23, "slope_cm-1_per_GPa": 7.0, "kinetic_energy_and_motion": "Zn 50%, Se 49%; stretches Zn–Se"}, {"frequency_cm-1": 196, "symmetry": "E", "allowed_in": "Raman and infrared", "gruneisen_parameter": 1.54, "slope_cm-1_per_GPa": 5.1, "kinetic_energy_and_motion": "Zn 64%, Te 36%; stretches Zn–Te"}, {"frequency_cm-1": 214, "symmetry": "A1", "allowed_in": "Raman and infrared", "gruneisen_parameter": 1.64, "slope_cm-1_per_GPa": 6.0, "kinetic_energy_and_motion": "Zn 55%, Se 45%; stretches Zn–Se"}], "bulk_modulus_GPa": 58, "percent_change_of_axes_for_1_percent_of_volume": {"a": 0.34, "c": 0.32}}, "ground_state": {"method": "r²SCAN+rVV10", "program": "dft", "energy_above_hull_meV_per_atom": 31, "magnetic_order": "none"}, "notes_on_the_results": {"notes": ["A separate calculation of its harmonic spectrum, by frozen waves, found no imaginary mode at its own wavevectors.", "The remaining notes are on the crystal's structure and ground state.", "Another structure of this formula, one from Alexandria in space group I-42d, lies 17 meV per atom below the crystal."]}, "run_times": {"this_property": ["r²SCAN+rVV10 relaxation in a fixed cell, 5 runs (4 atoms, 392 k-points): from 15 s (2 steps) to 22 s (4 steps) on 4 vCPUs (AMD EPYC), summing to 87 s.", "r²SCAN+rVV10 finite-difference Γ-point phonons with their ground state, 4 runs (4 atoms): from 24 s (256 k-points) to 52 s (864 k-points) on 16 vCPUs (AMD EPYC), summing to 2.6 min.", "Together these used 47 vCPU-minutes."]}}